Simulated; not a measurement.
{"title": "On amorphous HfF₄, HCOOH hands one HCOO to one Hf atom, and leaves with one of the surface's halogen atoms", "sort": "barrier of a ligand exchange", "process": "A model of a step in thermal atomic layer etching. Materials and reagents are varied systematically, so this pair needn't be a known or workable etch.", "equation": "F* + HCOOH → HCOO* + HF", "notation": "A star marks what is bound to the surface. Each gas is the one written molecule, though some would condense or form dimers, as those of Al and Ga do strongly.", "surface": "amorphous HfF₄. The reacting atom is one of the top Hf atoms, chosen for its low coordination. It starts with 6 F as neighbours, of which 2 F are terminal. Only paths that hand the ligand to that atom were searched.", "series": [{"series": "On fluorides and fluorinated surfaces, HCOOH hands one HCOO to a metal atom, and leaves with one of the surface's halogen atoms", "what_changes": "the surface", "here": "amorphous HfF₄"}, {"series": "On surfaces of HfF₄, HCOOH hands one HCOO to a metal atom, and leaves with one of the surface's halogen atoms", "what_changes": "the face or the site", "here": "amorphous HfF₄"}, {"series": "On amorphous HfF₄, HL hands one L to one Hf atom, and leaves with one of the surface's halogen atoms", "what_changes": "the ligand L", "here": "HCOO"}], "method": {"slab": "The slab is the lowest of 16 melts that were quenched within about 25 ps by the learned potential PET-MAD with D3(BJ). Both its sides were relaxed in r²SCAN+rVV10 before its lowest atoms were held. For this record DFT relaxed all but the 41 held atoms of the slab's 105 (Hf₂₁F₈₄), in a periodic cell of 11.80 by 11.80 Å at 90° (1.39 nm²) that is 25 Å high.", "dft": "Plane-wave PAW DFT, with a cutoff of 570 eV (around which the plane waves fade out), the Γ point alone, Gaussian smearing of 0.02 eV and a dipole correction. Each gas is one molecule in a box, at the same cutoff. Structures were converged on r²SCAN+rVV10's own forces, to 0.03 eV/Å unless a doubt says otherwise, by our optimiser, in which a learned potential only chooses the next point. Each energy is then a single point with a search for lower electronic states, magnetic ones included. The values in HSE06-D3(BJ), rev-vdW-DF2, RPBE and ωB97M-V are such single points on r²SCAN+rVV10's structures, and not those methods' own minima or saddles. RPBE has no dispersion term, so can put a state that dispersion binds, as it does a large adsorbed molecule, far too high.", "search": "Paths were searched with the potential PET-MAD (PET-MAD-S 1.6, learned from r²SCAN without spin), with D3(BJ) added. From 28 choices of reacting atoms it relaxed 336 poses with the bonds half made, tried to climb from 59 of them to saddles, and drove the bonds from 30 other starts, and found 38 paths, repeats included. The choices were of these sorts: H goes to a terminal F of the same Hf atom; H goes to a bridging F of the same Hf atom; H goes to a bridging F that isn't bonded to that Hf atom; H goes to a terminal F that isn't bonded to that Hf atom. 4 of the lowest paths were then tried in the DFT run that gave the path that was first chosen. Each saddle has a negative curvature in DFT, and was followed down on both sides. A lower path, or another reaction altogether, may exist. Any barrier between the gas and the path's start wasn't searched for in DFT. Where a path's products lie above its saddle, it was ranked mostly by their energy in the potential. The potential also searched for deeper bound states, from about 30 starts in which the ligand had already passed. By the potential, none was deep enough for its rise to the products to exceed the path's largest.", "zero_point_terms": "They are harmonic, from the vibrations of 15 atoms at and around the reacting bonds, with all the others held.", "warnings": "The optimiser's points go through the program's interface for dynamics, which can warn of a trajectory's energy whenever the search jumps to an unrelated structure. A real change of electronic state at a given structure shows against its single point, and is then listed as a doubt."}, "known_errors": ["This sort missed our check against the temperatures at which chlorosilanes begin to exchange Cl for F on fluoride powders, which tests only an order. Over 14 cases, the path's highest point over the free reagent in r²SCAN+rVV10 put 16 of 22 like pairs (73%) in the measured order, where the mark was 75% and chance gives 50%. No other reagent or sort of surface was tested. Si(CH₃)₄, which doesn't react, lay above SiCl₄ on 5 of the 5 fluorides that have both values, where the mark was 5 of 6. No single step's measured barrier was found.", "A search with twice the effort and another seed led DFT to a highest saddle or a product over 0.1 eV lower in 8 of 28 repeated cases (by up to 1.19 eV), and to another sort of outcome in 3. On bare oxides alone, it found a lower one in 4 of 7. A finer k-mesh changed 14 cases' energies by 0.003 eV on average (0.4% of their mean size), and by at most 0.01.", "Molecules and crystals passed our check of the changes between like cases, against measured or tabulated enthalpies, which include the vibrations that these energies lack. r²SCAN+rVV10's mean errors, with their shares of the enthalpies' mean size, were 0.17 eV (5%) for 19 sublimations of halides, 0.10 eV (9%) for 13 gaseous dimers and adducts, 0.31 eV (33%) for 9 gas reactions that each exchange two to four F for Cl (half of it from InF₃ alone) and 0.33 eV (35%) for 4 reactions that form gaseous acetylacetonates. In the first two groups its values mostly lie above the enthalpies. On r²SCAN+rVV10's structures the four shares were 4, 8, 50 and 52% in HSE06-D3(BJ); 11, 10, 39 and 46% in rev-vdW-DF2; 43, 42, 41 and 53% in RPBE; 4, 5, 35 and 24% in ωB97M-V.", "Energies are electronic ones, extrapolated to no smearing, with no zero-point, thermal or entropy terms and no spin–orbit coupling. They hold for this slab and coverage, and the slab's size wasn't varied for this case."], "doubts": ["An amorphous surface has many unlike sites, and this is one site of one small model.", "Some of these results are doubtful; see the notes after them."], "reacting_bonds": {"site_and_mechanism": "H goes to a bridging F that isn't bonded to that Hf atom", "bonds_to_form": ["O109–Hf101", "H106–F31"], "bonds_to_break": ["H106–O107"]}, "outcome": "Two saddles were found on the path. The step's largest rise is from the path's start to the products apart. ", "values": [{"quantity": "barrier", "definition": "The energy of saddle 1 less that of the path's start. It's the path's largest rise from a minimum to a later saddle.", "eV": {"r²SCAN+rVV10": 1.23, "HSE06-D3(BJ)": 1.32, "rev-vdW-DF2": 1.27, "RPBE": 1.6, "ωB97M-V": 1.28}, "agreement": "The slab's 4 methods with dispersion span 0.09 eV, or 7% of r²SCAN+rVV10's value.", "zero_point_term_to_add_eV": {"r²SCAN+rVV10": -0.09}}, {"quantity": "saddle's energy from the gas", "definition": "The energy of saddle 1 less that of the reactants apart. It's negative where the saddle lies below the gas's level.", "eV": {"r²SCAN+rVV10": -0.42, "HSE06-D3(BJ)": -0.18, "rev-vdW-DF2": -0.11, "RPBE": 0.97, "ωB97M-V": -0.33}, "agreement": "The slab's 4 methods with dispersion agree on the sign, and span 0.31 eV, or 74% of r²SCAN+rVV10's value. RPBE, without dispersion, has the opposite sign to r²SCAN+rVV10.", "zero_point_term_to_add_eV": {"r²SCAN+rVV10": -0.01}}, {"quantity": "reverse barrier", "definition": "The energy of saddle 1 less that of the path's end. It's the largest such rise on the way back from the path's end.", "eV": {"r²SCAN+rVV10": 0.7, "HSE06-D3(BJ)": 0.77, "rev-vdW-DF2": 0.73, "RPBE": 0.9, "ωB97M-V": 0.76}, "agreement": "The slab's 4 methods with dispersion span 0.07 eV, or 10% of r²SCAN+rVV10's value.", "zero_point_term_to_add_eV": {"r²SCAN+rVV10": -0.02}}, {"quantity": "largest rise", "definition": "Each method's own largest rise from one state to a later one, between the reactants and the products, among the states that it calculated. In r²SCAN+rVV10 it's from the path's start to the products apart.", "eV": {"r²SCAN+rVV10": 1.31, "HSE06-D3(BJ)": 1.32, "rev-vdW-DF2": 1.27, "RPBE": 1.6, "ωB97M-V": 1.28}, "agreement": "The slab's 4 methods with dispersion span 0.05 eV, or 4% of r²SCAN+rVV10's value.", "zero_point_term_to_add_eV": {"r²SCAN+rVV10": -0.12}}, {"quantity": "adsorption energy", "definition": "The energy of the path's start less that of the reactants apart. It's negative where the gas binds, before it reacts. Only places near the reacting sites were searched.", "eV": {"r²SCAN+rVV10": -1.65, "HSE06-D3(BJ)": -1.49, "rev-vdW-DF2": -1.38, "RPBE": -0.63, "ωB97M-V": -1.61}, "agreement": "The slab's 4 methods with dispersion agree on the sign, and span 0.27 eV, or 16% of r²SCAN+rVV10's value. RPBE, without dispersion, has the same sign as r²SCAN+rVV10.", "zero_point_term_to_add_eV": {"r²SCAN+rVV10": 0.08}}, {"quantity": "reaction energy", "definition": "The energy of the products apart less that of the reactants apart. It's negative where the step releases energy. The surface after was relaxed from this path's end, and may not be in its lowest form.", "eV": {"r²SCAN+rVV10": -0.34, "HSE06-D3(BJ)": -0.31, "rev-vdW-DF2": -0.22, "RPBE": 0.26, "ωB97M-V": -0.39}, "agreement": "The slab's 4 methods with dispersion agree on the sign, and span 0.17 eV, or 50% of r²SCAN+rVV10's value. RPBE, without dispersion, has the opposite sign to r²SCAN+rVV10.", "zero_point_term_to_add_eV": {"r²SCAN+rVV10": -0.04}}, {"quantity": "reaction energy before anything leaves", "definition": "The energy of the path's end less that of the reactants apart.", "eV": {"r²SCAN+rVV10": -1.12, "HSE06-D3(BJ)": -0.95, "rev-vdW-DF2": -0.84, "RPBE": 0.07, "ωB97M-V": -1.09}, "agreement": "The slab's 4 methods with dispersion agree on the sign, and span 0.28 eV, or 25% of r²SCAN+rVV10's value. RPBE, without dispersion, has the opposite sign to r²SCAN+rVV10.", "zero_point_term_to_add_eV": {"r²SCAN+rVV10": 0.01}}, {"quantity": "desorption energy of what leaves", "definition": "The energy of the products apart less that of the path's end. It includes the surface's relaxation afterwards, and no barrier to it was searched for.", "eV": {"r²SCAN+rVV10": 0.78, "HSE06-D3(BJ)": 0.63, "rev-vdW-DF2": 0.62, "RPBE": 0.19, "ωB97M-V": 0.71}, "agreement": "The slab's 4 methods with dispersion agree on the sign, and span 0.16 eV, or 21% of r²SCAN+rVV10's value. RPBE, without dispersion, has the same sign as r²SCAN+rVV10.", "zero_point_term_to_add_eV": {"r²SCAN+rVV10": -0.05}}], "rate_constants": {"about": "log₁₀ of rates in s⁻¹ over one saddle at one site, by harmonic transition-state theory. Each takes its method's energies, and r²SCAN+rVV10's quantum vibrations of the atoms that the zero-point terms cover, with those under 50 cm⁻¹ raised to that. The spread is that of the methods with dispersion. It isn't the whole error, since tunnelling, other paths, anharmonic motion and the other atoms' entropy are left out. None is given where a barrier is too low for the theory, or from a molecule that the method binds by under 3kT. They haven't been checked against measurements, and aren't rates of growth or etching.", "tables": [{"of": "From the gas over saddle 1. It's for a free site and an ideal gas at 1 Torr, and holds while adsorbed molecules mostly desorb again. None is given where they would mostly fill the site.", "rates": [{"celsius": 250, "log10_per_second": {"r²SCAN+rVV10": null, "HSE06-D3(BJ)": null, "rev-vdW-DF2": 0.5, "RPBE": -9.9, "ωB97M-V": null}}, {"celsius": 350, "log10_per_second": {"r²SCAN+rVV10": null, "HSE06-D3(BJ)": 0.8, "rev-vdW-DF2": 0.3, "RPBE": -8.4, "ωB97M-V": 2.1}}]}, {"of": "From the path's start over saddle 1. The molecule can desorb instead, so this doesn't rank gases by how readily they react.", "rates": [{"celsius": 150, "log10_per_second": {"r²SCAN+rVV10": -1.7, "HSE06-D3(BJ)": -2.8, "rev-vdW-DF2": -2.2, "RPBE": -6.1, "ωB97M-V": -2.3}, "spread_in_decades": 1.1}, {"celsius": 250, "log10_per_second": {"r²SCAN+rVV10": 0.9, "HSE06-D3(BJ)": 0.0, "rev-vdW-DF2": 0.5, "RPBE": -2.7, "ωB97M-V": 0.4}, "spread_in_decades": 0.9}, {"celsius": 350, "log10_per_second": {"r²SCAN+rVV10": 2.7, "HSE06-D3(BJ)": 1.9, "rev-vdW-DF2": 2.3, "RPBE": -0.4, "ωB97M-V": 2.2}, "spread_in_decades": 0.8}]}, {"of": "Backwards from the path's end over saddle 1. The molecule can desorb instead, so this doesn't rank gases by how readily they react.", "rates": [{"celsius": 150, "log10_per_second": {"r²SCAN+rVV10": 4.7, "HSE06-D3(BJ)": 3.9, "rev-vdW-DF2": 4.3, "RPBE": 2.3, "ωB97M-V": 4.0}, "spread_in_decades": 0.8}, {"celsius": 250, "log10_per_second": {"r²SCAN+rVV10": 6.3, "HSE06-D3(BJ)": 5.6, "rev-vdW-DF2": 6.0, "RPBE": 4.4, "ωB97M-V": 5.7}, "spread_in_decades": 0.7}, {"celsius": 350, "log10_per_second": {"r²SCAN+rVV10": 7.4, "HSE06-D3(BJ)": 6.8, "rev-vdW-DF2": 7.1, "RPBE": null, "ωB97M-V": 6.9}, "spread_in_decades": 0.6}]}]}, "notes": ["Where two minima follow each other on the path, the saddle between them wasn't located. They can differ in conformation or in bonding.", "No saddle was located between intermediate 1 and intermediate 2. But a chain of 11 DFT points joins them, in steps of at most 0.45 Å for an atom and 0.15 Å for a bond, and in r²SCAN+rVV10 its top lies at -0.56 eV, against -0.42 eV for saddle 1.", "The potential also found a route to the products apart with no saddle, whose top it puts at -0.3 eV, so the gas may be able to leave without crossing this one."], "states": {"about": "All of these are r²SCAN+rVV10's, unless a key names another method. An atom's number is its place in the cell, and a bonded neighbour is any atom within about 1.3 times the sum of the covalent radii, which at a saddle can be a mere contact. Energies count from the surface before the step, with any arriving gas far away. An imaginary wavenumber is from DFT's curvature along a direction that the optimiser's model gave, so its size is a lower limit. Stiff vibrations are the harmonic ones above 1300 cm⁻¹, of the atoms around the reacting bonds alone. A slab's gap and edges are those of the whole thin slab at its k-points, surface states and underside included, so they aren't the material's own. Where a molecule has no bound empty level, its LUMO is a state of its box. The dipole is the whole cell's, and is positive where its positive end is on top. A bond is called parted once it's over a fifth longer than at first, so its atoms can still be bonded neighbours.", "in_order": [{"state": "the surface before the step", "is": "a minimum", "bonded_neighbours_Å": {"F31": "Hf92 1.97, Hf95 2.39", "Hf101": "F58 1.88, F29 1.88, F81 2.06, F43 2.08, F40 2.08, F64 2.14"}, "bader_charges_e": {"F31": -0.73, "Hf101": 2.89}, "gap_eV": {"r²SCAN+rVV10": 6.51, "HSE06-D3(BJ)": 8.09}, "band_edges_from_the_vacuum_eV": {"r²SCAN+rVV10": {"highest_filled": -10.42, "lowest_empty": -3.9}, "HSE06-D3(BJ)": {"highest_filled": -11.54, "lowest_empty": -3.45}}, "dipole_e_Å": 0.31}, {"state": "the arriving gas", "is": "a molecule of CH₂O₂", "lengths_Å": {"H106–O107": 0.97}, "stiff_vibrations_per_cm": [1302, 1403, 1809, 3031, 3710], "bonded_neighbours_Å": {"H106": "O107 0.97", "O107": "H106 0.97, C108 1.34", "O109": "C108 1.20"}, "bader_charges_e": {"H106": 0.59, "O107": -1.15, "O109": -1.21}, "homo_lumo_gap_eV": {"r²SCAN+rVV10": 6.06, "HSE06-D3(BJ)": 7.47}}, {"state": "the path's start", "is": "a minimum", "energy_eV": -1.65, "lengths_Å": {"O109–Hf101": 2.15, "H106–F31": 3.0, "H106–O107": 1.0}, "stiff_vibrations_per_cm": [1416, 1434, 1651, 3142, 3210], "bonded_neighbours_Å": {"F31": "Hf92 1.99, Hf95 2.43", "Hf101": "F29 1.88, F58 1.97, F43 2.09, F64 2.11, F81 2.14, F40 2.21, O109 2.15", "H106": "O107 1.00", "O107": "H106 1.00, C108 1.28", "O109": "C108 1.24, Hf101 2.15"}, "bader_charges_e": {"F31": -0.74, "Hf101": 2.9, "H106": 0.67, "O107": -1.19, "O109": -1.26, "sum over the atoms from the gas": 0.1}, "gap_eV": {"r²SCAN+rVV10": 6.09, "HSE06-D3(BJ)": 7.53}, "dipole_e_Å": 0.74}, {"state": "saddle 1", "is": "a saddle", "energy_eV": -0.42, "lengths_Å": {"O109–Hf101": 2.18, "H106–F31": 1.06, "H106–O107": 1.34}, "angles_deg": {"O107–H106–F31": 133}, "imaginary_wavenumber_per_cm": 197, "stiff_vibrations_per_cm": [1337, 1424, 1647, 2001, 3117], "bonded_neighbours_Å": {"F31": "H106 1.06, Hf92 2.13", "Hf101": "F29 1.88, F58 1.94, F43 2.10, F81 2.13, F64 2.15, F40 2.20, O109 2.18", "H106": "F31 1.06", "O107": "C108 1.29, Hf92 2.30", "O109": "C108 1.24, Hf101 2.18"}, "bader_charges_e": {"F31": -0.73, "Hf101": 2.9, "H106": 0.72, "O107": -1.3, "O109": -1.25}, "gap_eV": {"r²SCAN+rVV10": 6.08, "HSE06-D3(BJ)": 7.5}, "dipole_e_Å": 0.64, "other_bonds_since_the_reactants": "Hf92–O107 formed, and F8–Hf92 and F31–Hf95 parted"}, {"state": "intermediate 1", "is": "a minimum", "energy_eV": -0.79, "lengths_Å": {"O109–Hf101": 2.09, "H106–F31": 1.41, "H106–O107": 2.27}, "other_bonds_since_the_reactants": "F58–H106 and Hf92–O107 formed, and F8–Hf92, F31–Hf95 and F58–Hf101 parted"}, {"state": "intermediate 2", "is": "a minimum", "energy_eV": -0.76, "lengths_Å": {"O109–Hf101": 2.11, "H106–F31": 1.04, "H106–O107": 2.22}, "other_bonds_since_the_reactants": "Hf92–O107 formed, and F31–Hf95 parted"}, {"state": "saddle 2", "is": "a saddle", "energy_eV": -0.7, "lengths_Å": {"O109–Hf101": 2.12, "H106–F31": 1.0, "H106–O107": 2.28}, "angles_deg": {"O107–H106–F31": 89}, "imaginary_wavenumber_per_cm": 72, "stiff_vibrations_per_cm": [1355, 1412, 1586, 2532, 3111], "bonded_neighbours_Å": {"F31": "H106 1.00, Hf99 2.59, Hf92 2.72", "Hf101": "F29 1.87, F58 2.02, F43 2.08, F81 2.13, F64 2.13, F40 2.18, O109 2.12", "H106": "F31 1.00", "O107": "C108 1.28, Hf92 2.15", "O109": "C108 1.25, Hf101 2.12"}, "bader_charges_e": {"F31": -0.78, "Hf101": 2.91, "H106": 0.76, "O107": -1.28, "O109": -1.25}, "gap_eV": {"r²SCAN+rVV10": 5.98, "HSE06-D3(BJ)": 7.4}, "dipole_e_Å": 0.46, "other_bonds_since_the_reactants": "F31–Hf99 and Hf92–O107 formed, and F31–Hf92 and F31–Hf95 parted"}, {"state": "the path's end", "is": "a minimum", "energy_eV": -1.12, "lengths_Å": {"O109–Hf101": 2.12, "H106–F31": 1.06, "H106–O107": 3.11}, "stiff_vibrations_per_cm": [1353, 1417, 1574, 1899, 3103], "bonded_neighbours_Å": {"F31": "H106 1.06, Hf99 2.15", "Hf101": "F29 1.88, F58 2.04, F43 2.07, F81 2.11, F64 2.15, F40 2.15, O109 2.12", "H106": "F31 1.06, F58 1.22", "O107": "C108 1.28, Hf92 2.14", "O109": "C108 1.25, Hf101 2.12"}, "bader_charges_e": {"F31": -0.76, "Hf101": 2.91, "H106": 0.75, "O107": -1.27, "O109": -1.26}, "gap_eV": {"r²SCAN+rVV10": 5.99, "HSE06-D3(BJ)": 7.38}, "dipole_e_Å": 0.51, "other_bonds_since_the_reactants": "F31–Hf99, F58–H106 and Hf92–O107 formed, and F31–Hf92 and F31–Hf95 parted"}, {"state": "the surface after the step", "is": "a minimum", "lengths_Å": {"O109–Hf101": 2.14}, "stiff_vibrations_per_cm": [1332, 1420, 1602, 3090], "bonded_neighbours_Å": {"Hf101": "F29 1.88, F58 1.92, F43 2.11, F64 2.14, F81 2.15, F40 2.28, O109 2.14", "O107": "C108 1.29, Hf92 2.11", "O109": "C108 1.24, Hf101 2.14"}, "bader_charges_e": {"Hf101": 2.89, "O107": -1.27, "O109": -1.25}, "gap_eV": {"r²SCAN+rVV10": 5.75, "HSE06-D3(BJ)": 7.15}, "band_edges_from_the_vacuum_eV": {"r²SCAN+rVV10": {"highest_filled": -9.38, "lowest_empty": -3.63}, "HSE06-D3(BJ)": {"highest_filled": -10.35, "lowest_empty": -3.2}}, "dipole_e_Å": 0.43, "other_bonds_since_the_reactants": "Hf92–O107 formed"}, {"state": "the leaving gas", "is": "a molecule of HF", "lengths_Å": {"H106–F31": 0.92}, "stiff_vibrations_per_cm": [4093], "bonded_neighbours_Å": {"F31": "H106 0.92", "H106": "F31 0.92"}, "bader_charges_e": {"F31": -0.72, "H106": 0.72}, "homo_lumo_gap_eV": {"r²SCAN+rVV10": 9.74, "HSE06-D3(BJ)": 10.74}}]}, "structures": {"about": "Positions in Å of the reacting groups and the atoms that hold them, with the vacuum along +z. The minima and saddles are r²SCAN+rVV10's. The slab is periodic in its plane, so two bonded atoms may be printed a cell apart.", "the path's start": "F29 22.85 6.12 16.66; F31 17.97 6.29 14.50; F40 22.00 8.56 15.64; F43 22.76 7.19 13.79; F58 20.42 4.84 15.57; F64 20.28 7.07 13.78; F81 22.46 4.84 14.18; Hf92 15.99 6.30 14.54; Hf95 18.76 7.33 12.45; Hf99 18.21 1.70 15.05; Hf101 21.57 6.42 15.32; H106 19.38 4.96 16.78; O107 18.79 5.49 17.38; C108 19.09 6.73 17.28; O109 20.05 7.19 16.64; H110 18.43 7.41 17.82", "saddle 1": "F29 22.71 6.02 16.68; F31 17.43 5.01 14.63; F40 21.95 8.51 15.60; F43 22.63 7.15 13.71; F58 20.17 4.96 15.33; F64 20.12 7.12 13.82; F81 22.44 4.80 14.22; Hf92 15.91 6.48 14.93; Hf95 18.83 7.47 12.34; Hf99 18.19 1.70 15.03; Hf101 21.49 6.38 15.30; H106 18.13 5.61 15.15; O107 18.02 6.78 15.80; C108 18.79 7.17 16.76; O109 20.02 7.15 16.70; H110 18.30 7.52 17.67", "saddle 2": "F29 22.50 5.94 16.74; F31 17.78 4.32 15.27; F40 21.95 8.48 15.65; F43 22.73 7.14 13.80; F58 20.09 4.91 15.12; F64 20.28 7.23 13.68; F81 22.41 4.81 14.20; Hf92 15.97 6.28 14.73; Hf95 18.80 7.43 12.36; Hf99 18.10 1.77 15.06; Hf101 21.45 6.40 15.26; H106 18.74 4.63 15.21; O107 18.01 6.79 15.15; C108 18.58 7.03 16.27; O109 19.81 7.10 16.41; H110 17.94 7.15 17.15", "the path's end": "F29 23.09 6.40 16.53; F31 19.05 3.63 15.68; F40 21.87 8.57 15.63; F43 22.73 7.24 13.79; F58 21.00 4.68 16.16; F64 20.27 6.92 13.75; F81 22.35 4.90 14.13; Hf92 15.90 6.26 14.73; Hf95 18.82 7.36 12.42; Hf99 18.24 1.69 15.21; Hf101 21.62 6.45 15.36; H106 19.99 4.04 15.94; O107 18.00 6.31 15.18; C108 18.57 6.73 16.24; O109 19.80 6.91 16.34; H110 17.94 6.95 17.11"}, "notes_on_the_results": {"doubts": ["By intermediate 1, F58–H106 formed too. The equation doesn't show that, and the energies include it.", "In intermediate 1 the ligand has already passed, and H106 has bonded to F58 in place of F31. The path then goes on to the named atom, and any saddle on that stretch may not be needed."]}, "run_times": ["search for a molecule's low forms with the learned potential OrbMol-v2, 2 runs (2 to 5 atoms): 11 to 16 s each on 8 vCPUs (AMD EPYC).", "search for the step's paths with the learned potential PET-MAD and D3(BJ), 2 runs (110 atoms): 4,591 to 6,554 s each on 16 vCPUs (AMD EPYC, Intel Xeon).", "r²SCAN+rVV10 relaxation, with the learned potential PET-MAD choosing the steps, 17 runs (105 to 110 atoms): 48 to 193 s each on 16 vCPUs (AMD EPYC, AMD EPYC 9755, Intel Xeon, Intel Xeon 6975P-C).", "r²SCAN+rVV10 single point, with a search for lower electronic states, 32 runs (105 to 110 atoms): 119 to 344 s each on 16 vCPUs (AMD EPYC, AMD EPYC 9755, Intel Xeon, Intel Xeon 6975P-C, Intel Xeon Platinum 8488C).", "r²SCAN+rVV10 relaxation of a molecule in the DFT code, with the learned potential PET-MAD choosing the steps, 4 runs (2 to 5 atoms): 14 to 20 s each on 8 vCPUs (AMD EPYC, AMD EPYC 9755).", "r²SCAN+rVV10 single point of a molecule in the DFT code, with a search for lower electronic states, 6 runs (2 to 5 atoms): 14 to 40 s each on 8 vCPUs (AMD EPYC, AMD EPYC 9755).", "r²SCAN+rVV10 search for saddles and their ends in the DFT code, with the learned potential PET-MAD choosing the steps, 2 runs (110 atoms): 8,163 to 11,067 s each on 16 vCPUs (AMD EPYC, Intel Xeon).", "search for the lowest product with the learned potential PET-MAD and D3(BJ) (110 atoms): 387 s on 16 vCPUs (AMD EPYC).", "rev-vdW-DF2 single point of a molecule in the DFT code, with a search for lower electronic states, 4 runs (2 to 5 atoms): 14 to 31 s each on 8 vCPUs (AMD EPYC).", "RPBE single point of a molecule in the DFT code, with a search for lower electronic states, 4 runs (2 to 5 atoms): 8 to 21 s each on 8 vCPUs (AMD EPYC).", "HSE06-D3(BJ) single point of a molecule in the DFT code, with a search for lower electronic states, 4 runs (2 to 5 atoms): 13 to 81 s each on 8 vCPUs (AMD EPYC, Intel Xeon).", "ωB97M-V single point of a molecule in the DFT code, with a search for lower electronic states, 4 runs (2 to 5 atoms): 36 to 93 s each on 8 vCPUs (AMD EPYC).", "rev-vdW-DF2 single point, with a search for lower electronic states, 6 runs (105 to 110 atoms): 50 to 104 s each on 16 vCPUs (AMD EPYC, Intel Xeon, Intel Xeon 6975P-C).", "RPBE single point, with a search for lower electronic states, 6 runs (105 to 110 atoms): 32 to 68 s each on 16 vCPUs (AMD EPYC, Intel Xeon, Intel Xeon 6975P-C).", "HSE06-D3(BJ) single point, with a search for lower electronic states, 4 runs (105 to 110 atoms): 21 to 24 s each on one H100.", "ωB97M-V single point, with a search for lower electronic states, 4 runs (105 to 110 atoms): 45 to 56 s each on one H100.", "r²SCAN+rVV10 force constants by finite differences in the DFT code, 17 runs (105 to 110 atoms): 662 to 1,837 s each on 16 vCPUs (AMD EPYC, AMD EPYC 9755, Intel Xeon, Intel Xeon 6975P-C).", "r²SCAN+rVV10 force constants by finite differences in the DFT code, 2 runs (2 to 5 atoms): 41 to 152 s each on 8 vCPUs (AMD EPYC).", "rev-vdW-DF2 single points on 6 structures in the DFT code, with a search for lower electronic states (110 atoms): 514 s on 16 vCPUs (Intel Xeon 6975P-C).", "RPBE single points on 6 structures in the DFT code, with a search for lower electronic states (110 atoms): 418 s on 16 vCPUs (AMD EPYC 9755).", "HSE06-D3(BJ) single points on 6 structures in the DFT code, with a search for lower electronic states (110 atoms): 150 s on one H100.", "ωB97M-V single points on 6 structures in the DFT code, with a search for lower electronic states (110 atoms): 340 s on one H100.", "search for bound states with the learned potential PET-MAD and D3(BJ), 2 runs (110 atoms): 402 to 468 s each on 16 vCPUs (AMD EPYC, AMD EPYC 9755).", "r²SCAN+rVV10 search for a saddle and its ends in the DFT code, with the learned potential PET-MAD choosing the steps, 2 runs (110 atoms): 665 to 860 s each on 16 vCPUs (AMD EPYC 9755).", "r²SCAN+rVV10 chain of points between two minima in the DFT code, with the learned potential PET-MAD choosing the steps (110 atoms): 293 s on 16 vCPUs (AMD EPYC 9755).", "rev-vdW-DF2 single points on 5 structures in the DFT code, with a search for lower electronic states (110 atoms): 585 s on 16 vCPUs (AMD EPYC 9755).", "RPBE single points on 5 structures in the DFT code, with a search for lower electronic states (110 atoms): 519 s on 16 vCPUs (AMD EPYC 9755).", "HSE06-D3(BJ) single points on 5 structures in the DFT code, with a search for lower electronic states (110 atoms): 97 s on one H100.", "ωB97M-V single points on 5 structures in the DFT code, with a search for lower electronic states (110 atoms): 237 s on one H100.", "HSE06-D3(BJ) single point, with a search for lower electronic states (105 atoms): 20 s on one H200.", "ωB97M-V single point, with a search for lower electronic states (105 atoms): 47 s on one H200.", "search for low forms with the learned potential PET-MAD and D3(BJ) (108 atoms): 1,261 s on 16 vCPUs (Intel Xeon).", "HSE06-D3(BJ) single point, with a search for lower electronic states (108 atoms): 576 s on 16 vCPUs (AMD EPYC).", "ωB97M-V single point, with a search for lower electronic states (108 atoms): 2,070 s on 16 vCPUs (AMD EPYC).", "r²SCAN+rVV10 relaxation of a molecule in the DFT code, with the learned potential OrbMol-v2 choosing the steps, 2 runs (2 to 5 atoms): 12 to 16 s each on 16 vCPUs (AMD EPYC)."]}